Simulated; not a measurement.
{"formula": "Mg4ZnSe5", "space_group": "R3m", "property": "point defect", "of": {"defect": "Zn on Se's site", "site": ["Se", "3a", 0, 0, 0.9497]}, "method": {"name": "r²SCAN+rVV10 supercell at one k-point, searched from several starting structures in PBEsol, corrected for its size, and set against HSE06's band edges", "program": "VASP 6.6.1, with our DFT code for the band edges and the permittivity, and pydefect 0.10.1 for the correction", "known_error": "This sort of defect wasn't checked systematically, but donors' levels deeper than 0.1 eV were 0.4 eV from measured ones on average, and anion vacancies' 0.6 eV; formation energies were 0.5 eV off for Schottky and Frenkel pairs, nearly all in halides, and a like calculation of neutral oxygen vacancies was 0.8 eV off."}, "notes": ["The remaining notes are on the crystal's structure and ground state.", "The gap in r²SCAN+rVV10 is typically 20 to 30% too narrow, by our tests."], "caution": "Some of these results are doubtful; see the notes after them.", "structure": {"cell": {"a": 4.146, "c": 50.966}, "sites": [["Mg", "3a", 0, 0, 0], ["Mg", "3a", 0, 0, 0.1979], ["Mg", "3a", 0, 0, 0.4011], ["Mg", "3a", 0, 0, 0.5989], ["Zn", "3a", 0, 0, 0.7994], ["Se", "3a", 0, 0, 0.1475], ["Se", "3a", 0, 0, 0.3508], ["Se", "3a", 0, 0, 0.5486], ["Se", "3a", 0, 0, 0.7514], ["Se", "3a", 0, 0, 0.9497]], "relaxed_in": "r²SCAN+rVV10", "starting_structure": "a calculated one from the Alexandria database"}, "values": {"host_band_gap_eV": 3.05, "stable_charges": [2, 0], "further_charges_may_be_stable": true, "transition_levels": [{"charges": "+2/0", "above_valence_band_eV": 2.04, "below_conduction_band_eV": 1.01}], "formation_energy_with_fermi_level_at_valence_band_top_eV": {"+2": 0.14, "+1": 2.22, "0": 4.22, "-1": 7.28, "-2": 11.09}, "formation_energy_with_fermi_level_in_mid_gap_eV": 3.19, "growth_for_these_energies": {"favours_the_defect": "most", "chemical_potentials_from_elements_at_0_K_eV": {"Zn": 0.0, "Se": -1.66}, "in_equilibrium_with": ["the phases into which the crystal would decompose, in its place", "elemental Zn", "solid ZnSe from the Materials Project"]}, "opposite_growth": {"chemical_potentials_from_elements_at_0_K_eV": {"Zn": -1.59, "Se": -0.07}, "in_equilibrium_with": ["the phases into which the crystal would decompose, in its place", "solid MgSe from the Materials Project", "solid ZnSe from the Materials Project", "solid MgSe₂ from the Materials Project"], "adds_to_formation_energy_eV": 3.18}, "capture_of_a_carrier": {"charge_before": 0, "captures": "hole", "zero_phonon_line_eV": 2.0, "relaxation_energy_eV": 0.46, "mean_phonon_energy_meV": null, "huang_rhys_factor": null, "classical_barrier_to_nonradiative_capture_eV": null, "emission_peak_if_radiative_eV": 1.54, "emission_width_at_300_K_eV": 0.39}}, "ground_state": {"method": "r²SCAN+rVV10", "program": "our DFT code", "energy_above_hull_meV_per_atom": 30, "magnetic_order": "none"}, "notes_on_the_results": {"notes": ["Charges from +2 to −4 were calculated, in a supercell of 70 atoms whose images lie 11.0 Å apart. There, at one mean-value k-point, away from Γ, VASP relaxed 25 defect structures with PBEsol, and then, with r²SCAN+rVV10, the best at each charge that the defect held. A relaxation stops, often at its first step in the second functional, once it is predicted to gain under 4 meV more in the first or 8 meV in the second, and that gain is counted. One that runs out of steps may have up to 50 meV left. The size correction (after Kumagai and Oba) uses a static permittivity of 7.0 to 7.3 by axis. Of three sites it is on the one that is lowest at a charge of −4, by 1.05 and 1.06 eV in PBEsol. Its other charges were started only there, and on another site its levels may differ. Of the five sites that Se has, only three were calculated.", "Aligned by the mean electrostatic potential, HSE06's valence-band top lies 0.35 eV below r²SCAN+rVV10's, and its conduction-band bottom 0.17 eV above r²SCAN+rVV10's, whose gap is 2.53 eV with the supercell's settings. Unless it is said below, a deep level stays put while those edges move, so its depth changes by that edge's shift.", "The level (+2/0) takes more than one electron at once, but there the charge +1 lies 0.04 eV higher, so near that a negative U isn't shown. No negative state was found to be stable in the gap (though the crossing (0/−1) lies only 0.01 eV inside the conduction band).", "At a charge of 0, with two unpaired electrons and 40% of the atoms' spin on one Zn, it has 4 Mg at 2.64 to 2.73 Å, where Se had 4 Mg at 2.56 Å, and lies 0.4 Å off the site. At a charge of +2, it has 3 Se at 2.70 to 2.76 Å and 3 Mg at 2.79 to 2.83 Å, where Se had 4 Mg at 2.56 Å (of which 1 Mg is now 5.03 Å away), and lies 2.0 Å off the site.", "These energies put the crystal 30 meV per atom above its competing phases of other formulas, which is within the functional's error, so it is taken as level with them, which narrows the chemical potentials' range or fixes them.", "At a charge of 0 the defect can capture a hole from the valence-band top, which frees 2.00 eV. The atoms then rearrange, by 16.0 amu^½ Å in mass-weighted distance, and give 0.46 eV to phonons, so the emission peaks at 1.54 eV. Of that relaxation, 0.11 eV is the correction for the cell's size, mostly for the ions' polarisation beyond it. The motion and its forces are only those within the cell. An atom moves by 1.5 Å or more, so that distance is too long if a like site lies nearer. By the forces that set off that motion, the phonons' mean energy is 32 meV, and so the Huang–Rhys factor is 15. That makes the band 0.29 eV wide at half its height in the cold, and 0.39 eV at 300 K. The two states' parabolas cross 1.3 eV up, which is the classical barrier to capture without light. Any error in HSE06's gap passes into these energies. This capture is at the level (+1/0), 2.00 eV above the valence-band top and 1.05 eV below the conduction-band bottom. That isn't among the levels above, since the state at a charge of +1 misses being stable by 0.04 eV where it comes nearest. In that state, with one unpaired electron and 61% of the atoms' spin on one Zn, two Mg and one Se, it has 3 Se at 2.65 to 2.79 Å and 3 Mg at 2.71 to 2.83 Å, where Se had 4 Mg at 2.56 Å (of which 1 Mg is now 4.49 Å away), and lies 2.1 Å off the site. One pair of parabolas doesn't describe so long a move, so the phonons' energy, the Huang–Rhys factor and the barrier can't be trusted. In our tests in GaN, this method's emission peaks were 0.15 to 0.9 eV too low.", "The spin isn't settled, since with no unpaired electrons the charge of 0 lies only about 0.06 eV higher than with two.", "A separate search, for the crystal's doping limits, found this defect lower, with a formation energy at the valence-band top of 6.70 eV at a charge of −1, though perhaps on another site. So a stable charge or a level may be missing or wrong here.", "Each charge's spin was chosen at a k-point that splits degenerate levels, and in PBEsol unless another came close there, so a higher one may be the true one. At a charge of +2 it has moved so far that it is really an interstitial beside a vacancy. Only the nearest neighbours are listed, so longer bonds may be left out. HSE06 often makes so wide a gap too narrow, by a few tenths of an eV or, in the widest, by over 2 eV, so levels may lie further from one edge or both than is given, and one just inside the true gap may be missed. The edges' error also passes into the formation energies of charged states, and of those with a shallow or localised carrier."]}, "run_times": {"this_property": ["Our DFT code, r²SCAN single point, 2 runs (10 atoms): 6 s (49 k-points) and 10 s (196 k-points) on 4 vCPUs (AMD EPYC 9R45).", "Our DFT code, r²SCAN single point with band energies, 3 runs (10 atoms): from 6 s (49 k-points, bands at 3 k-points) to 13 s (49 k-points, bands at 28 k-points) on 4 vCPUs, summing to 28 s.", "Our DFT code, HSE06 single point (10 atoms, 49 k-points): 31 s on 16 vCPUs (Intel Xeon).", "Our DFT code, r²SCAN DFPT Γ-point phonons, permittivity and Born charges with their ground state (10 atoms, 100 k-points, further k-points of its own for the field's response): 3.6 min on 4 vCPUs (Intel Xeon).", "pydefect, finite-size charge corrections, 25 runs: 1 to 3 s each on 4 vCPUs, summing to 53 s.", "Its runs, timed or not, include those on the perfect crystal, and any on an element, but not those behind its hull of competing phases."]}}